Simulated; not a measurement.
{"property": "adsorption energy", "adsorbate": "GeBr4", "adsorbate_name": "germanium tetrabromide", "adsorbate_formula": "Br4Ge", "surface": "bare Cu(111)", "series": ["Adsorption of compounds of Ge on bare Cu(111), changing the ligands", "Adsorption of the compounds MBr4 on bare Cu(111), changing the central atom M", "Adsorption of GeBr4 on the metals, nitrides and oxides that meet in selective deposition, changing the surface"], "definition": "The energy of the slab with one adsorbate, less those of the relaxed clean slab and the free adsorbate, so that a negative one means binding. It has no zero-point, thermal or spin–orbit term.", "method": "Plane-wave PAW DFT, with a dipole correction and Gaussian smearing of 0.2 eV, extrapolated to none. r²SCAN+rVV10 relaxed the slabs at a cutoff of 570 eV with a shifted 2×2 mesh, and their energies are single points with a shifted 4×4 mesh. rev-vdW-DF2 and vdW-DF2 each relaxed the lowest structure and its references again, with no search of its own (so a looser form may be lower in it) and with the slab scaled to its own lattice, at 510 eV (570 for vdW-DF2). The free adsorbate is in a box, at Γ with 0.01 eV of smearing. The DFT code's cutoffs are the middle of a smooth edge, and its single points have its search for lower electronic states. The slab's runs have no spin.", "slab": "The slab was cut from the bulk crystal, with 4 atomic layers. The lowest 2 are held at the bulk's places. Its cell has 64 Cu, and one adsorbate on one side, which is 1.14 per nm².", "search": "The learned potential PET-MAD with D3 and another learned potential proposed poses from 208 starts and 48 further moves. DFT took a few steps in 16 trials, and went on to relax 8. The search was for the whole molecule, and didn't look for its reactions, whose products may lie much lower. Starts were put in contact, so a barrier may lie between the gas and a structure here.", "known_errors": "Against 21 measured energies of atoms, CH₃, CO and NO on late transition metals, most at a higher coverage than ours, r²SCAN+rVV10 failed our check. It missed them by 0.55 eV on average (23% of their mean), always binding too strongly, and changes between like cases by 0.14 eV (38%). The other methods' errors in the energies were 20% in rev-vdW-DF2, 8% in vdW-DF2 and 8% in RPBE. For CO and NO alone r²SCAN+rVV10's error was 51%, and it put CO on another site on 4 of 5 metals where it is measured on top. None of those adsorbates had Br or Ge. Against the RPA on its own structures, on Cu, Ru, Mo and TiN, r²SCAN+rVV10 bound molecules more strongly by 0.42 eV on average (44%, in 38 cases), and atoms and radicals by 0.45 eV (12%, in 17). rev-vdW-DF2 did so by 21% and 13%. In 70 random cases, two searches that were at least as thorough as this one differed by over 0.05 eV in five (by up to 1.2 eV, or about 50%), and in a sixth only one of them found a minimum with the molecule whole. So a lower structure is missed in a few per cent or more. In 25 cases, 1.3 to 2 times the area moved the energy by 0.02 eV on average (1%), and 0.19 at most. On ten metallic faces two more held layers moved CO's and O's energies by 0.06 eV on average (2%), and by 0.13 at most.", "outcome": "No start stayed whole when DFT relaxed it, even one that began with no bond to the surface, so there is no value for the whole adsorbate. The rest is for the lowest product of those starts or of the same at other sites, which needn't be the lowest that there is.", "energy_of_that_product_eV": {"r²SCAN+rVV10": -4.03, "rev-vdW-DF2": -3.47, "vdW-DF2": -2.52}, "agreement": "The 3 functionals agree on the sign. They span 1.51 eV, or 37% of r²SCAN+rVV10's value.", "in_r²SCAN+rVV10": {"geometry": {"about": "A bond here is a distance within 0.4 Å of the sum of two covalent radii, or 0.3 Å with H.", "binding": "It is split into Br2Ge (bonded to the surface's Cu) and 2 × Br (bonded to the surface's Cu). Within the adsorbate 2 Br–Ge bonds opened.", "bonds_to_the_surface": {"adsorbate Ge (which had bonds to 4 Br) to surface Cu": {"ang": [2.37, 2.65, 2.78], "bond_index_ICOBI": [0.43, 0.23, 0.17]}, "adsorbate Br (which had bonds to 1 Ge) to surface Cu": {"ang": [2.49, 2.51, 2.52, 2.52, 2.53, 2.53, 2.56, 2.57, 2.62, 2.68, 2.78, 2.8], "bond_index_ICOBI": [0.17, 0.17, 0.16, 0.17, 0.15, 0.16, 0.14, 0.11, 0.09, 0.1, 0.08, 0.07]}}, "height_of_its_lowest_Br_over_the_outermost_Cu_ang": 2.05, "its_most_changed_bonds_free_and_adsorbed_ang": {"Br–Ge": [[2.278, 2.746], [2.278, 2.677]]}, "largest_move_in_the_slab_but_for_H_ang": {"Cu": 0.06}, "shortest_distance_to_its_periodic_images_ang": 3.94}, "rVV10's_term_within_the_whole_eV": -0.92, "bader_charges_e": {"net_on_the_adsorbate's_atoms": -1.25, "at_its_closest_bonds_before_and_after": {"adsorbate Ge (which had bonds to 4 Br)": [1.56, 0.55], "adsorbate Br (which had bonds to 1 Ge)": [-0.39, -0.45], "surface Cu": [-0.03, -0.12]}}, "dipole_of_the_free_adsorbate_debye": 0.01, "work_function_clean_and_covered_eV": [4.93, 4.83], "d_band_centre_of_the_clean_site_from_the_fermi_level_eV": {"Cu": -2.6}, "other_relaxed_structures": [{"binding": "It is split into Br2Ge (bonded to the surface's Cu) and 2 × Br (bonded to the surface's Cu). Within the adsorbate 2 Br–Ge bonds opened.", "energy_from_the_same_zero_eV": -4.0}], "structure": {"about": "In Å, from the slab's nearest atom, with z along the outward normal.", "cell_ang": [[10.07, 0.0, 0.0], [-5.035, 8.721, 0.0], [0.0, 0.0, 27.0]], "adsorbate": ["Ge -0.14 -0.99 2.15", "Br -1.04 -3.59 2.26", "Br 2.44 -1.69 2.30", "Br -3.80 -0.78 2.11", "Br -2.51 2.93 2.10"], "nearest_atoms_of_the_slab": ["Cu 0.00 0.00 0.00", "Cu -2.50 4.35 0.06", "Cu -3.79 -2.24 0.07", "Cu -1.22 2.16 0.09", "Cu -3.79 2.16 0.07", "Cu -2.50 -0.02 0.09", "Cu -5.07 0.01 0.07", "Cu -0.01 -4.40 0.07", "Cu 1.26 -2.19 0.06", "Cu -1.23 -2.19 0.06", "Cu 3.78 -2.21 0.04", "Cu -2.53 -4.41 0.06", "Cu 2.51 0.01 0.08", "Cu 0.02 4.33 0.02", "Cu -1.28 -6.56 0.02"]}}, "as_the_other_functionals_relaxed_it": {"rev-vdW-DF2": {"lattice_longer_by_percent": 1.3, "bond_from_its_Ge_to_Cu_ang": 2.43}, "vdW-DF2": {"lattice_longer_by_percent": 5.4, "bond_from_its_Ge_to_Cu_ang": 2.54}}, "orbital_levels_from_the_vacuum_eV": {"about": "An empty level within 1.2 eV of the vacuum is left out.", "r²SCAN+rVV10": {"free_adsorbate": {"highest_filled": -7.79, "lowest_empty": -3.77}}}, "runs_below": "They are those on the slab with its adsorbate, and any that ran out of memory. The references' had like inputs, and are left out with their warnings. The first steps were stopped after six on purpose, which the DFT code can call a failure.", "run_times": ["relaxations with a learned potential, and not DFT (69 atoms): 7 s on one shared H100.", "search for poses with the learned potential PET-MAD-S 1.6.0 and D3 (69 atoms): 916 s on 16 vCPUs (AMD EPYC).", "r²SCAN+rVV10 first steps from several poses in the DFT code, 5 runs (69 atoms): 181 to 828 s each on 8 vCPUs (AMD EPYC).", "r²SCAN+rVV10 relaxation, 6 runs (69 atoms): 290 to 896 s each on 8 vCPUs (AMD EPYC).", "r²SCAN+rVV10 single point, 2 runs (69 atoms): 352 to 557 s each on 16 vCPUs (AMD EPYC).", "rev-vdW-DF2 relaxation (69 atoms): 108 s on 8 vCPUs (AMD EPYC).", "rev-vdW-DF2 single point (69 atoms): 58 s on 16 vCPUs (AMD EPYC).", "vdW-DF2 relaxation (69 atoms): 249 s on 8 vCPUs (AMD EPYC).", "vdW-DF2 single point (69 atoms): 113 s on 16 vCPUs (AMD EPYC)."]}